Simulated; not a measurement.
{"formula": "Ti5Mn4Ru", "space_group": "P4/mmm", "property": "magnetic moments under pressure", "method": {"name": "r²SCAN, from cells of slightly less and more volume with the shape and atoms relaxed, at 0 K", "program": "dft", "known_error": "In our tests of r²SCAN on three strongly magnetic metals, the net moment's fall with pressure was within 12% of the measured one in two of them, but three times too small in YFe₂, and in 29 crystals whose d ln m/d ln V was 1 or more, another meta-GGA found no magnetic order in half, and typically differed by a factor of two in the rest."}, "notes": ["r²SCAN can give V, Cr or Mn moments that are too large, or that the real metal lacks, and may then make it far too soft. In one test, on ten metals in which a third or more of the atoms were of those elements and had at least 1 μB, three bulk moduli were 24 to 43% below the measured ones, and the rest within 18%.", "The remaining notes are on the crystal's structure and ground state.", "r²SCAN can give a metal moments that are too large, or that the real one lacks, and can choose the wrong order."], "caution": "The crystal's structure or ground state is in some doubt; see the notes after the results.", "values": {"log_moment_slope_with_log_volume": 5.53, "hydrostatic_bulk_modulus_GPa": 88.5}, "structure": {"cell": {"a": 3.033, "c": 15.149}, "sites": [["Ti", "1a", 0, 0, 0], ["Ti", "2g", 0, 0, 0.201], ["Ti", "2g", 0, 0, 0.3985], ["Mn", "2h", 0.5, 0.5, 0.1003], ["Mn", "2h", 0.5, 0.5, 0.2982], ["Ru", "1d", 0.5, 0.5, 0.5]], "relaxed_in": "r²SCAN", "starting_structure": "a calculated one from the Alexandria database"}, "ground_state": {"method": "r²SCAN", "program": "dft", "energy_above_hull_meV_per_atom": 2, "magnetic_order": "ferrimagnetic", "kind_of_order_is_decided_in_this_method": false}, "notes_on_the_results": {"notes": ["With 2% less and more volume (steps of 0.02 in ln V), and the shape and atoms relaxed, in the same magnetic order, the pressure changes by +1.92 and −1.62 GPa, which is a bulk modulus of 88.5 GPa. Each 1% of volume changes a by 0.32% and c by 0.36%.", "The integral of the spin density's size, which is 1.35 μB per atom, changes by −11.50% when squeezed and by +10.60% when stretched, so d ln m/d ln V is 5.53. The net moment changes by −0.240 and +0.275 μB per formula unit.", "The remaining notes are on the crystal's structure and ground state.", "The magnetic order is undecided, since the lowest states are too close to rank with confidence."]}, "run_times": {"this_property": ["r²SCAN relaxation in a fixed cell, 5 runs (10 atoms, 676 k-points, spin-polarised): from 30 s (3 steps) to 51 s (5 steps) on 16 vCPUs (AMD EPYC), summing to 3.4 min."]}}